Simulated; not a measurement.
{"formula": "Sb2TeSe2", "space_group": "R3m", "property": "shifts of the vibrations at Γ with pressure", "method": {"name": "harmonic modes at Γ, from force constants by displacements in r²SCAN+rVV10, in cells with 2% less and more volume, with the shape and atoms relaxed", "program": "The DFT code, with our own scripts for the modes and their slopes", "known_error": "In our tests on 14 insulators without moments, half of 62 measured slopes, all under 10 cm⁻¹ per GPa, were met within 0.4, and nine in ten within 1.1."}, "notes": ["A Grüneisen parameter is −d ln ν/d ln V, and a slope is that times the frequency over the bulk modulus, both at zero pressure and 0 K.", "Under 50 cm⁻¹ neither a Grüneisen parameter nor a slope counts as a value, since a small error in the forces can change them much.", "In our tests, two codes' Grüneisen parameters differed by up to 0.15 for lines above 170 cm⁻¹, and mostly by up to 0.4 for those from 90 to 150, and none under 90 was compared. For a line near 90 cm⁻¹ that pressure softens fast, they were −5.9 and −4.4.", "Polar modes are taken at their transverse frequencies.", "The values leave out spin–orbit coupling.", "The remaining notes are on the crystal's structure and ground state.", "The ground state's two gaps alone don't show whether spin–orbit coupling has inverted the bands.", "Without spin–orbit coupling, a narrow gap in r²SCAN+rVV10 of a compound of Sb, Te, Hg or Tl can be too wide as well as too narrow.", "With spin–orbit coupling a gap in r²SCAN+rVV10 is usually too narrow, unless the bands are inverted, so it needn't be nearer the real one than the gap without."], "caution": "The crystal's structure or ground state is in some doubt; see the notes after the results.", "values": {"highest_mode_slope_cm-1_per_GPa": 2.4, "highest_mode_gruneisen_parameter": 0.39, "least_gruneisen_parameter_of_modes_from_50_cm-1": 0.17, "modes": [{"frequency_cm-1": 45, "symmetry": "E", "allowed_in": "Raman and infrared", "gruneisen_parameter": null, "slope_cm-1_per_GPa": null, "kinetic_energy_and_motion": "Sb 72%, Te 22%"}, {"frequency_cm-1": 69, "symmetry": "E", "allowed_in": "Raman and infrared", "gruneisen_parameter": 2.2, "slope_cm-1_per_GPa": 5.0, "kinetic_energy_and_motion": "Se 53%, Sb 45%; stretches Sb–Se"}, {"frequency_cm-1": 77, "symmetry": "A1", "allowed_in": "Raman and infrared", "gruneisen_parameter": 1.5, "slope_cm-1_per_GPa": 3.7, "kinetic_energy_and_motion": "Sb 43%, Te 31%, Se 26%"}, {"frequency_cm-1": 123, "symmetry": "E", "allowed_in": "Raman and infrared", "gruneisen_parameter": 0.8, "slope_cm-1_per_GPa": 3.0, "kinetic_energy_and_motion": "Te 53%, Sb 30%, Se 17%; stretches Sb–Te"}, {"frequency_cm-1": 133, "symmetry": "E", "allowed_in": "Raman and infrared", "gruneisen_parameter": 0.7, "slope_cm-1_per_GPa": 3.2, "kinetic_energy_and_motion": "Se 93%; stretches Sb–Se"}, {"frequency_cm-1": 144, "symmetry": "A1", "allowed_in": "Raman and infrared", "gruneisen_parameter": 0.4, "slope_cm-1_per_GPa": 1.8, "kinetic_energy_and_motion": "Se 90%; stretches Sb–Se"}, {"frequency_cm-1": 176, "symmetry": "A1", "allowed_in": "Raman and infrared", "gruneisen_parameter": 0.17, "slope_cm-1_per_GPa": 1.0, "kinetic_energy_and_motion": "Sb 52%, Se 30%, Te 18%; stretches Sb–Se"}, {"frequency_cm-1": 195, "symmetry": "A1", "allowed_in": "Raman and infrared", "gruneisen_parameter": 0.39, "slope_cm-1_per_GPa": 2.4, "kinetic_energy_and_motion": "Sb 56%, Se 24%, Te 20%"}], "bulk_modulus_GPa": 31, "percent_change_of_axes_for_1_percent_of_volume": {"a": 0.16, "c": 0.67}}, "structure": {"cell": {"a": 4.116, "c": 29.679}, "sites": [["Sb", "3a", 0, 0, 0], ["Sb", "3a", 0, 0, 0.2097], ["Te", "3a", 0, 0, 0.3928], ["Se", "3a", 0, 0, 0.6041], ["Se", "3a", 0, 0, 0.8258]], "relaxed_in": "r²SCAN+rVV10", "starting_structure": "a calculated one from the Materials Project"}, "ground_state": {"method": "r²SCAN+rVV10", "program": "dft", "energy_above_hull_meV_per_atom": 9, "magnetic_order": "none"}, "notes_on_the_results": {"notes": ["A separate calculation of its harmonic spectrum, by frozen waves, found no imaginary mode at its own wavevectors.", "The remaining notes are on the crystal's structure and ground state.", "Learned potentials relaxed some other structures of this formula and put them higher, and DFT didn't calculate them, so one may still be lower."]}, "run_times": {"this_property": ["r²SCAN+rVV10 relaxation in a fixed cell, 7 runs (5 atoms, 338 k-points): from 4 s (1 step) to 15 s (5 steps) on 16 vCPUs, summing to 63 s.", "r²SCAN+rVV10 finite-difference Γ-point phonons with their ground state, 4 runs (5 atoms): from 44 s (338 k-points) to 1.8 min (1,058 k-points) on 16 vCPUs, summing to 5.5 min.", "Together these used 1.7 vCPU-hours."]}}